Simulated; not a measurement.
{"fragment": "Ta(CH3O)4(NH)", "formula": "TaC4H13NO4", "face": "ε-TaN(10-11)", "about": "Part of a network of reactions for the thermal atomic layer deposition of TaN on itself. The slab was cut from the crystal at rev-vdW-DF2's lattice (a = 5.210, c = 2.913 Å), and is 9.2 Å thick, with its lowest 58% of atoms held and N outermost. In rev-vdW-DF2 it had the lowest surface energy of 12 endings with the film's own formula, of 4 low-index faces that aren't polar, each in its smallest cell. In rev-vdW-DF2's tests of this slab with Cl, CO and an adatom, a finer k-mesh than the energies' moved an energy of adsorption by up to 0.02 eV (0.7%), a wider cell (where the site was the same) by 0.006 eV (0.3%), and more held layers by 0.03 eV (1.1%), where the percentages are of those energies' mean size. Vibrations are taken on a rigid slab, so by the reduced mass the stretch of a bond to one of its N, other than H's, can be a quarter or more too low. The film is taken to be this form of the crystal, though it may grow in another, or be amorphous.", "method": "Plane-wave PAW DFT. rev-vdW-DF2 made the structures and vibrations, from starts that learned potentials proposed, and r²SCAN+rVV10, optB88-vdW and RPBE are single points on those structures. optB88-vdW is close kin to rev-vdW-DF2, so their agreement shows little, and RPBE has no dispersion, so it binds large fragments too weakly. A star marks what is adsorbed. Each fragment is alone in its cell on a clean face, where a film that grows is crowded and rough. Energies are electronic, with no zero-point energy unless they say so. The slab is Ta84N84, with its lowest 98 atoms held, in a cell of 1.96 nm² by 27.5 Å, with a dipole correction. Its k-mesh is 2×2 shifted for structures and 2×2 shifted for energies, which are extrapolated from a Gaussian smearing of 0.2 eV. Each energy had a search for lower electronic states. rev-vdW-DF2's also tested for a magnet, and the other methods have spin only where it found one. Free molecules and solids were relaxed in rev-vdW-DF2 too, in cells and meshes of their own, and each method has one cutoff for them and the slab. Atoms count as bonded within 1.22 times the sum of their covalent radii plus 0.1 Å, and hollows of different stacking aren't told apart. Wavenumbers are with the slab held still, so by the reduced mass the stretch of a bond to one of its atoms is too low, by up to about half where that atom is much the lighter.", "search": "The learned potential PET-MAD relaxed 112 starts, which were made by docking it at random sites. It then tried 96 changes to the lowest. Another learned potential relaxed 144 more starts. DFT relaxed 4 of the proposed structures.", "known_errors": ["Against 9 binding energies of H, O and small molecules on Ru, Rh and Ir, derived from measurements, the mean absolute error was 0.33 eV (29% of the mean size) in rev-vdW-DF2, 0.49 (43%) in r²SCAN+rVV10, 0.33 (29%) in optB88-vdW and 0.29 (25%) in RPBE. In rev-vdW-DF2, all of them were too strong. RPBE's error is mostly that of NH₃ and two alkanes, which it binds too weakly or not at all. In rev-vdW-DF2, 7 differences between them of over 0.2 eV (0.61 on average) were 25% off, and 100% had the right sign. So rev-vdW-DF2 missed our pass mark (0.2 eV and 25%, with differences under 50% off and 85% right in sign). Trends between faces are barely tested. No measured case had a halogen, a precursor or a large ligand, or was on Mo or a compound.", "In all 26 whole reactions that were checked against tabulated enthalpies (of metal halides, carbonyls and RuO₄), all four methods put the way from the gaseous precursor to the film too far uphill, by a mean 1.6 to 1.9 eV a molecule (47% to 57% of the mean size). Their spread doesn't show this error, and how it's shared among the steps is unknown.", "A random 75 early fragments were searched again, about three times as hard and from another seed. In rev-vdW-DF2 that found a state over 0.1 eV lower (3% of a mean formation energy) in 6 of them, by at most 0.8 eV. The larger ones among them had had about 50 to 65 starts on PET-MAD, where later ones have 112."], "first_starts_that_became_something_else_on_PET-MAD": {"Ta(CH3O)3(NH)* + CH3O*": 40, "Ta(CH3O)2(NH)* + 2 CH3O*": 5, "Ta(CH3O)4N* + H*": 1, "Ta(CH3O)4* + NH*": 1}, "formation_energy_eV": {"reaction": "Ta(solid) + 4 CH4(g) + 4 H2O(g) + NH3(g) → Ta(CH3O)4(NH)* + 7 H2(g)", "rev-vdW-DF2": -3.49, "r²SCAN+rVV10": -3.68, "optB88-vdW": -4.1, "RPBE": 0.29, "range": "4.39 eV, 152% of their mean size (0.61 eV without RPBE)", "signs": "differ, but only by RPBE's"}, "in_rev-vdW-DF2": {"bonded": "Ta to 2 N and 4 Ta; O to 1 Ta (×3); N to 2 Ta", "bonds_to_the_slab_Å": {"Ta1–N(s)": [2.08, 2.17], "Ta1–Ta(s)": [2.88, 3.21, 3.23, 3.41], "O6–Ta(s)": [2.05], "O11–Ta(s)": [2.19], "O21–Ta(s)": [2.12], "N22–Ta(s)": [2.17, 2.21]}, "own_bonds_Å": {"Ta1–O6": 2.17, "C2–O6": 1.44, "Ta1–O11": 2.14, "C7–O11": 1.42, "Ta1–O16": 1.91, "C12–O16": 1.41, "Ta1–O21": 2.24, "C17–O21": 1.42, "Ta1–N22": 2.24}, "bader_charge_e": -0.9, "bader_charges_e": {"Ta1": 2.6, "C2": 0.47, "O6": -1.16, "C7": 0.5, "O11": -1.16, "C12": 0.54, "O16": -1.12, "C17": 0.49, "O21": -1.15, "N22": -1.4}, "work_function_eV": {"clean": 4.27, "with_it": 3.63}, "d_band_centre_of_the_bonded_atoms_when_clean_eV": 0.92, "largest_move_of_a_slab_atom_Å": 0.16, "wavenumbers_cm-1": "59 78 83 102 110 118 125 133 144 155 164 178 180 192 199 216 225 250 278 304 311 319 347 399 420 432 444 462 485 503 619 869 998 1014 1024 1101 1117 1121 1125 1135 1138 1140 1148 1151 1401 1406 1411 1419 1421 1422 1426 1432 1435 1440 1442 1447 2888 2901 2913 2931 2958 2964 2974 2979 2986 2989 3010 3022 3242", "poses_and_their_eV_above_it_on_the_structures_mesh": [["Ta to 2 N and 4 Ta; O to 1 Ta (×3); N to 2 Ta", 0.0], ["Ta to 2 N and 4 Ta; O to 1 Ta; O to 2 Ta; N to 2 Ta", 0.27], ["Ta to 2 N and 4 Ta; O to 1 Ta (×2); N to 2 Ta", 0.3]], "structure_Å": "Ta1 0.00 0.00 1.16; C2 1.52 2.44 2.60; H3 0.76 3.23 2.48; H4 2.51 2.90 2.65; H5 1.32 1.86 3.52; O6 1.48 1.56 1.48; C7 -1.92 2.17 2.42; H8 -2.29 3.20 2.29; H9 -1.34 2.10 3.35; H10 -2.78 1.49 2.45; O11 -1.06 1.85 1.32; C12 -1.18 -0.83 3.99; H13 -0.89 -1.83 4.36; H14 -1.18 -0.13 4.84; H15 -2.20 -0.89 3.57; O16 -0.26 -0.41 3.01; C17 3.07 -0.69 2.23; H18 2.63 -0.67 3.24; H19 3.80 -1.52 2.18; H20 3.59 0.26 2.03; O21 2.03 -0.93 1.29; N22 -2.12 -0.52 0.67; H23 -2.29 -1.48 1.02; Ta(s) -1.18 -0.94 -1.28; Ta(s) -1.55 2.36 -0.75; Ta(s) 2.13 -1.47 -0.76; N(s) -0.05 0.89 -0.82; Ta(s) 1.88 2.01 -0.48; N(s) 0.20 -1.77 0.08; Ta(s) -3.84 0.12 -0.48"}, "run_times": ["a search for a fragment's poses with the learned potential PET-MAD (191 atoms): 2,889 s on 16 vCPUs (AMD EPYC).", "relaxations with a learned potential, and not DFT (191 atoms): 52 s on one shared H100.", "rev-vdW-DF2 relaxation of a slab, 5 runs (168 to 191 atoms): 202 to 2,731 s each on 16 vCPUs (AMD EPYC, Intel Xeon).", "a run of the DFT code that needed more memory, 2 runs (168 to 191 atoms): 312 to 579 s each on 16 vCPUs (AMD EPYC, Intel Xeon).", "rev-vdW-DF2 single point on a slab, with a search for lower electronic states, 2 runs (168 to 191 atoms): 890 to 2,500 s each on 32 vCPUs (AMD EPYC, Intel Xeon).", "r²SCAN+rVV10 single point on a slab, with a search for lower electronic states, 2 runs (168 to 191 atoms): 1,000 to 1,794 s each on 16 vCPUs (Intel Xeon).", "optB88-vdW single point on a slab, with a search for lower electronic states, 2 runs (168 to 191 atoms): 289 to 496 s each on 16 vCPUs (Intel Xeon).", "RPBE single point on a slab, with a search for lower electronic states, 2 runs (168 to 191 atoms): 205 to 431 s each on 16 vCPUs (AMD EPYC, Intel Xeon).", "rev-vdW-DF2 single point on a slab, with a search for lower electronic states (168 atoms): 192 s on 16 vCPUs (AMD EPYC).", "rev-vdW-DF2 force constants of an adsorbate by finite differences in the DFT code, 4 runs (191 atoms): 3,754 to 6,196 s each on 16 vCPUs (AMD EPYC, Intel Xeon)."]}